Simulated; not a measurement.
{"formula": "K3YAc2Se6", "space_group": "C2/m", "property": "orbital make-up of the electronic states", "method": {"name": "r²SCAN+rVV10, with Löwdin's projections of the states", "program": "our DFT code", "known_error": "In our tests on 61 crystals, our DFT code and VASP agreed within 0.05 eV on a centre and 1 point on a share nine times in ten, but another choice of orbitals often changes a share by 10 to 60% of itself, and typically moves a centre by 0.1 eV, or by 0.3 for an early metal's d and 0.7 for a metal's p."}, "notes": ["Our DFT code projects the states on free atoms' orbitals, made orthogonal by Löwdin's method, and our own script averages over energy, so counts and shares are approximate.", "A shell's centre is the mean energy of the middle 80% of its filled states, over all its element's atoms, and its marks are the means around their 10% and 90% points. Its count includes its share of the bonds, so a formally empty shell has one too.", "Energies are from the valence-band top, and states are counted down to −12 eV, or −17 for K 3p, Y 4d, Ac 6d and Se 4p. A shell may have gaps between its marks, so its centre is a mean and needn't be a level. Weight in a distant band can pull a mark far out, and the centre too.", "The shares of the highest filled and the lowest empty state are means over any states that are degenerate with them. Those within 0.3 eV can differ, since a flatter band nearby can outweigh that state.", "The rest of the states lies in shells that aren't named, such as most elements' outer s, or in no orbital, as between the atoms. Most metals' empty p shells aren't projected on, so their neighbours' counts and shares take in part of that weight.", "The d shells of Y and Ac are wide enough to take in part of the neighbours' states, so their weight in the filled states can be too high.", "The f shell of Ac is empty in the free atom, so its count is mixed in from other states, and its weight in the filled states depends much on the projection.", "These states are calculated without spin–orbit coupling, which would split Se 4p.", "The remaining notes are on the crystal's structure and ground state.", "The gap in r²SCAN+rVV10 is typically 20 to 30% too narrow, by our tests.", "With spin–orbit coupling a gap in r²SCAN+rVV10 is usually too narrow, so it needn't be nearer the real one than the gap without."], "values": {"filled_shells": {"K 3p": {"electrons_per_atom": 6.0, "centre_eV": -12.82, "lower_mark_eV": -13.0, "upper_mark_eV": -12.7}, "Y 4d": {"electrons_per_atom": 1.7, "centre_eV": null, "lower_mark_eV": null, "upper_mark_eV": -0.8}, "Ac 6d": {"electrons_per_atom": 1.8, "centre_eV": null, "lower_mark_eV": null, "upper_mark_eV": -0.8}, "Ac 5f": {"electrons_per_atom": 0.5, "centre_eV": -1.79, "lower_mark_eV": -10.1, "upper_mark_eV": -0.3}, "Se 4p": {"electrons_per_atom": 4.8, "centre_eV": -1.11, "lower_mark_eV": -2.1, "upper_mark_eV": -0.3}}, "shares_within_0.3_eV_of_the_valence_band_top_percent": {"Se 4p": 91, "Ac 5f": 4, "Ac 6d": 2, "the rest": 3}, "shares_within_0.3_eV_of_the_conduction_band_bottom_percent": {"Ac 6d": 47, "Y 4d": 29, "Se 4p": 8, "Ac 5f": 1, "the rest": 14}, "shares_of_the_highest_filled_state_percent": {"Se 4p": 91, "Ac 5f": 7, "the rest": 2}, "shares_of_the_lowest_empty_state_percent": {"Ac 6d": 50, "Y 4d": 28, "Se 4p": 7, "the rest": 15}}, "structure": {"cell": {"a": 19.822, "b": 4.426, "c": 9.162, "beta": 105.79}, "sites": [["K", "2a", 0, 0, 0], ["K", "4i", 0.3326, 0, 0.6655], ["Y", "2c", 0, 0, 0.5], ["Ac", "4i", 0.3366, 0, 0.1723], ["Se", "4i", 0.1522, 0, 0.5876], ["Se", "4i", 0.1726, 0, 0.0702], ["Se", "4i", 0.4976, 0, 0.2859]], "relaxed_in": "r²SCAN+rVV10", "starting_structure": "a calculated one from the Alexandria database"}, "ground_state": {"method": "r²SCAN+rVV10", "program": "our DFT code", "energy_above_hull_meV_per_atom": 18, "magnetic_order": "none"}, "notes_on_the_results": {"notes": ["Part of Y 4d lies far down, among the s bands, which pull its lower mark down to −9.7 eV, and can pull its centre too, which comes out at −2.09 eV, so neither is given as a value.", "Part of Ac 6d lies far down, among the s bands, which pull its lower mark down to −11.2 eV, and can pull its centre too, which comes out at −2.76 eV, so neither is given as a value.", "The highest energy at which K 3p holds most of the states is −12.68 eV, and the next band begins 1.05 eV above that."]}, "run_times": {"this_property": ["Our DFT code, r²SCAN+rVV10 single point with density of states (12 atoms, 108 k-points, 1,183-point k-mesh for the density of states): 2.9 min on 16 vCPUs (Intel Xeon)."]}}